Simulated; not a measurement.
{"formula": "CuAlTeSe", "space_group": "I2_12_12_1", "property": "surface energy and band edges", "of": {"face": "(0 1 1)", "terminations": ["Te, with Al at 0.65 Å beneath it as cut", "Cu, with Se at 0.71 Å beneath it as cut"]}, "method": {"name": "r²SCAN on a slab, with HSE06 for the band edges that are marked so", "program": "dft", "known_error": "In our tests on ten faces, ionisation energies were on average 0.4 eV off in HSE06 and 0.8 in r²SCAN, and up to 1.1 and 1.7 too low (MgO), and seven faces' affinities 0.3 and 0.4 eV off on average, and up to 0.9 and 1.2; the surface energy is untested."}, "notes": ["The cut breaks 5.3 Cu–Te (2.56 Å), 2.7 Al–Se (2.44 Å) and 2.7 Cu–Se (2.46 Å) bonds per nm², for the two new faces together.", "The slab's two sides differ, so its energy and stress are their means, and any pair of numbers is in the order of the terminations.", "The slab is bare and stoichiometric. A learned potential (PET-OMat) chose its cut and starting positions, from which r²SCAN relaxed it, with its middle held. A reconstruction may have been missed.", "The remaining notes are on the crystal's structure and ground state.", "r²SCAN puts Cu's and Ag's filled d levels too high, so such a compound's gap is typically 0.6 to 1.1 eV too narrow, and can close.", "With spin–orbit coupling a gap in r²SCAN is usually too narrow, so it needn't be nearer the real one than the gap without."], "caution": "Some of these results are doubtful; see the notes after them.", "structure": {"cell": {"a": 5.835, "b": 5.831, "c": 11.495}, "sites": [["Cu", "4c", 0, 0.25, 0.1362], ["Al", "4c", 0, 0.25, 0.6341], ["Te", "4b", 0.25, 0.0091, 0], ["Se", "4a", 0.7447, 0, 0.25]], "relaxed_in": "r²SCAN", "starting_structure": "a calculated one from the Open Quantum Materials Database", "slab": {"atoms": 32, "thickness_A": 20.8, "surface_cell": {"a": 5.84, "b": 7.07, "gamma": 65.6}}}, "values": {"mean_surface_energy_J_per_m2": 0.43, "ionisation_energy_eV": [5.1, 5.1], "electron_affinity_eV": [3.89, 3.89], "ionisation_energy_hse06_eV": [5.58, 5.58], "electron_affinity_hse06_eV": [3.75, 3.75], "mean_tensile_surface_stress_averaged_over_directions_N_per_m": 0.0, "outer_atoms_move_out_from_slab_middle_A": [{"Te": 0.11}, {"Cu": -1.14}]}, "ground_state": {"method": "r²SCAN", "program": "dft", "energy_above_hull_meV_per_atom": 26, "magnetic_order": "none"}, "notes_on_the_results": {"notes": ["Relaxing forms new Cu–Cu bonds of 2.64 Å.", "It moves Cu atoms by up to 1.3 Å, so the values are of a face that has rearranged, and may no longer end as it was cut.", "The values leave out spin–orbit coupling, which takes the crystal's gap from 1.21 to 1.11 eV, and can move both band edges."]}, "run_times": {"this_property": ["The learned potential PET-OMat, first guess at the structure, which DFT may not use (8 atoms): 7 s on 4 vCPUs (Intel Xeon).", "The learned potential PET-OMat, screening and relaxations of candidate slabs, 3 runs (at most 128 atoms): from 26 s (1 face) to 3.6 min (14 faces) on 16 vCPUs (AMD EPYC), summing to 5.1 min.", "r²SCAN single point, 8 runs (cell with vacuum): from 11 s (24 atoms, 12 k-points) to 25 s (32 atoms, 12 k-points) on 16 vCPUs (AMD EPYC), summing to 2.5 min.", "r²SCAN single point, 7 runs: from 13 s (8 atoms, 54 k-points) to 33 s (24 atoms, 9 k-points, cell with vacuum) on 4 vCPUs (AMD EPYC), summing to 2.6 min.", "r²SCAN relaxation in a fixed cell, 6 runs (9 k-points, cell with vacuum): from 22 s (24 atoms, 5 steps) to 46 s (40 atoms, 7 steps) on 16 vCPUs (AMD EPYC), summing to 3.1 min.", "r²SCAN single point with band energies, 3 runs (cell with vacuum): from 49 s to 67 s (both of those: 32 atoms, 12 k-points, bands at 29 k-points) on 16 vCPUs (AMD EPYC), summing to 3.0 min.", "r²SCAN single point with band energies, 2 runs (8 atoms, bands at 1 k-point): 9 s (75 k-points) and 10 s (32 k-points) on 4 vCPUs (AMD EPYC).", "HSE06 single point with band energies (8 atoms, 75 k-points, bands at 2 k-points): 31 s on 16 vCPUs (AMD EPYC).", "HSE06 single point, 3 runs (24 atoms, cell with vacuum): from 34 s (4 k-points) to 53 s (6 k-points) on 16 vCPUs (AMD EPYC), summing to 2.2 min.", "Together these used 4.6 vCPU-hours.", "These runs were for 3 cuts of its faces together."]}}